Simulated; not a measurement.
{"subject": "Diffusion of O as an interstitial, or on a site beside an interstitial N atom, along the Σ13 (320)[001] symmetric tilt boundary of TiN (rock salt)", "series": ["Interstitials diffusing along the Σ13 (320)[001] symmetric tilt boundary of TiN (rock salt), in which the moving element changes", "Diffusion of O as an interstitial, or on a site beside an interstitial N atom, along grain boundaries of TiN (rock salt), in which the boundary changes"], "method": "Plane-wave PAW r²SCAN, at a cutoff of 540 eV, with no spin–orbit coupling, zero-point energy, tunnelling or entropy. The periodic cell has 252 sites and one defect, 9.9 Å from its images. Its size is fixed, as are the atoms at its second boundary, 12.8 Å away. The perfect crystal's cell has 128 sites, and meshes that are about as dense. A learned potential proposed the defect's forms and the hops between them, some of several atoms at once, within about 4.5 Å of the boundary. An optimiser of ours then relaxed on r²SCAN's forces the forms that might be lowest, and the forms and saddles of the lowest routes, aiming at 0.03 eV/Å, on 4 k-points and with a Gaussian smearing of 0.25 eV. Those runs had no spin. It passed by those of the host's hops that the potential, corrected by the case's DFT results, put about 0.3 eV or more under their route's top. Hops in which atoms pass from site to site in a ring round the cell were left out. Each relaxed hop was traced from end to end, in steps that move no atom by more than about 1 Å, so a short one may have no points but its ends and its top. No frequencies were calculated. Each energy is a single point on 23 k-points, with a search for lower electronic states, extrapolated from a smearing of 0.15 eV. There the program solves a few k-points and interpolates to the rest, and the search's trials take a coarser mesh. The other methods are such single points on r²SCAN's deciding structures, on 23 k-points, scaled to their own volume of TiN: PBEsol (510 eV, lengths × 0.9931) and RPBE (510 eV, lengths × 1.01). Lengths, charges and moments are r²SCAN's. A route is a chain of hops that carries O on without end, at least partly along the named direction, and its migration barrier is its highest point over that defect's lowest form. A guest and its vacancy or extra atom travel together, within about half the cell's width, so routes on which they part are left out. Of the host's atoms only N was sent from site to site, so forms and routes with antisites weren't sought, though any that turned up count. They could raise or lower the barrier. Each migration barrier counts from the lowest state in its own cell, so where the boundary binds the mover it can have a higher one than the crystal and still carry more.", "known_errors": "In random cases without a gap, a second search, twice as hard and on another potential, changed the easiest direction's value by 0.03 eV on average (2% of the mean value), and by over 0.1 eV in 4 of 32, and the other direction's by 0.02 eV on average (1% of the mean value), and by over 0.1 eV in 3 of 32. In tests, mostly of metals' grain boundaries, a new search in a cell of about twice the area changed the easiest direction's value by 0.15 eV on average (8% of the mean value), and by over 0.1 eV in 7 of 12, and the other direction's by 0.13 eV on average (6% of the mean value), and by over 0.1 eV in 3 of 11. One ordered boundary or interface at 0 K isn't a real one, which is more disordered and has many routes.", "lab_check": "Too few measurements could be compared to pass or fail our migration barriers in conducting compounds. The mean error of r²SCAN was 1.56 eV for 3 loosely measured activation energies of guests in films of TiN (205% of their size, with all of ours too high). Such measurements disagree widely, and a film may have open gaps between its grains.", "clean_boundary": {"method": "r²SCAN", "crystal": "rock salt", "sigma": 13, "disorientation_deg": 22.62, "energy_J_m2": 2.097, "excess_volume_A": 0.46, "work_of_separation_J_m2": 2.26, "roomiest_hole_radius_A": 2.15, "roomiest_hole_radius_in_the_bulk_A": 1.83, "repeat_in_coincidence_cells": 1, "found_by": "A search of 489 trials on interatomic potentials, ranked by the learned PET-MAD, varied the grains' slide, the boundary's number of atoms and its repeat, at the crystal's composition. r²SCAN relaxed the lowest candidates, and this is the lowest of those that ended soundly, or the simplest that ties with it."}, "in_the_perfect_crystal": [{"defect": "O as an interstitial, or on a site beside an interstitial N atom", "searched": {"PET-MAD": {"starts": 62, "forms": 8, "paths": 339}, "r²SCAN": {"forms": 6, "paths": 11, "further_tops_looked_at": 10}}, "forms": [{"form": "A", "O": {"neighbours_A": {"Ti": [1.89, 1.89, 1.89, 1.89], "N": [2.14, 2.14, 2.14, 2.14]}, "next_atom_beyond_those_A": 3.5, "Voronoi_volume_A3": 6.9, "from_the_nearest_N_site_A": 1.83, "Bader_charge_e": -1.13}, "over_the_lowest_form_eV": {"r²SCAN": 0.0}}, {"form": "B", "O": {"neighbours_A": {"Ti": [1.98, 1.98, 1.98], "N": [2.18]}, "next_atom_beyond_those_A": 2.53, "Voronoi_volume_A3": 9.9, "from_the_nearest_N_site_A": 0.5, "Bader_charge_e": -1.33}, "N_atom_farthest_off_a_site": {"neighbours_A": {"Ti": [1.87, 1.87, 1.87, 1.91], "N": [2.18, 2.18, 2.18], "O": [2.18]}, "next_atom_beyond_those_A": 3.41, "Voronoi_volume_A3": 7.1, "from_the_nearest_N_site_A": 1.68}, "O_to_that_A": 2.18, "host_atoms_well_off_their_sites": 1, "over_the_lowest_form_eV": {"r²SCAN": 0.58}}], "main_hops": [{"hop": 1, "between_forms": ["A", "B"], "atoms_that_move_A": [["N", 1.37], ["O", 1.33]], "O_at_the_top": {"neighbours_A": {"Ti": [1.89, 1.89, 1.89, 2.34], "N": [2.2, 2.33, 2.33, 2.33]}, "next_atom_beyond_those_A": 3.02, "Voronoi_volume_A3": 8.7, "Bader_charge_e": -1.22}, "top_over_its_two_ends_eV": {"r²SCAN": [1.3, 0.73]}, "top_over_the_lowest_form_eV": {"r²SCAN": 1.3}}, {"hop": 2, "between_forms": ["B", "one that isn't listed"], "atoms_that_move_A": [["N", 1.59]], "N_at_the_top": {"neighbours_A": {"Ti": [1.87, 1.87, 1.87, 2.33], "O": [2.2], "N": [2.38, 2.38, 2.38]}, "next_atom_beyond_those_A": 3.0, "Voronoi_volume_A3": 8.7, "Bader_charge_e": -1.39}, "top_over_the_lowest_form_eV": {"r²SCAN": 1.3}}], "lowest_route_in_any_direction": {"hops_in_a_repeat": 4, "repeat_A": 3.0, "highest_hop": 2, "migration_barrier_eV": {"r²SCAN": 1.3, "RPBE": 1.1}}}], "at_the_boundary": [{"defect": "O as an interstitial, or on a site beside an interstitial N atom", "searched": {"PET-MAD": {"starts": 220, "forms": 113, "paths": 899}, "r²SCAN": {"forms": 9, "paths": 9, "further_tops_looked_at": 2}}, "forms": [{"form": "A", "O": {"height_A": 0.2, "neighbours_A": {"Ti": [1.89, 1.9, 1.92]}, "next_atom_beyond_those_A": 2.42, "Voronoi_volume_A3": 11.3, "from_the_nearest_N_site_A": 2.15, "Bader_charge_e": -1.21}, "over_the_lowest_form_eV": {"r²SCAN": 0.0}}, {"form": "B", "O": {"height_A": 1.04, "neighbours_A": {"Ti": [2.01, 2.01, 2.04, 2.19, 2.22]}, "next_atom_beyond_those_A": 2.72, "Voronoi_volume_A3": 10.6, "from_the_nearest_N_site_A": 0.1, "Bader_charge_e": -1.37}, "N_atom_farthest_off_a_site": {"height_A": 0.13, "neighbours_A": {"Ti": [1.82, 1.87, 1.92]}, "next_atom_beyond_those_A": 2.39, "Voronoi_volume_A3": 11.2, "from_the_nearest_N_site_A": 2.09}, "O_to_that_A": 2.8, "host_atoms_well_off_their_sites": 1, "over_the_lowest_form_eV": {"r²SCAN": 1.3}}, {"form": "C", "O": {"height_A": 0.73, "neighbours_A": {"Ti": [1.84, 1.97, 1.99], "N": [2.14]}, "next_atom_beyond_those_A": 2.48, "Voronoi_volume_A3": 10.9, "from_the_nearest_N_site_A": 1.47, "Bader_charge_e": -1.18}, "over_the_lowest_form_eV": {"r²SCAN": 2.14}}, {"form": "D", "O": {"height_A": 1.29, "neighbours_A": {"Ti": [1.88, 1.91, 1.95, 2.07], "N": [2.24, 2.24, 2.29, 2.29]}, "next_atom_beyond_those_A": 3.01, "Voronoi_volume_A3": 8.4, "from_the_nearest_N_site_A": 1.38, "Bader_charge_e": -1.2}, "host_atoms_well_off_their_sites": 1, "over_the_lowest_form_eV": {"r²SCAN": 4.74}}], "main_hops": [{"hop": 1, "between_forms": ["C", "C"], "atoms_that_move_A": [["O", 1.19]], "O_at_the_top": {"height_A": 0.68, "neighbours_A": {"Ti": [1.87, 1.92, 2.2, 2.33], "N": [2.07]}, "next_atom_beyond_those_A": 2.57, "Voronoi_volume_A3": 10.7, "Bader_charge_e": -1.21}, "top_over_its_two_ends_eV": {"r²SCAN": [0.16, 0.16]}, "top_over_the_lowest_form_eV": {"r²SCAN": 2.3}}, {"hop": 2, "between_forms": ["A", "C"], "atoms_that_move_A": [["O", 2.31]], "O_at_the_top": {"height_A": 0.49, "neighbours_A": {"Ti": [1.89, 1.89]}, "next_atom_beyond_those_A": 2.22, "Voronoi_volume_A3": 11.4, "Bader_charge_e": -1.19}, "top_over_its_two_ends_eV": {"r²SCAN": [2.4, 0.25]}, "top_over_the_lowest_form_eV": {"r²SCAN": 2.4}}, {"hop": 3, "between_forms": ["D", "B"], "atoms_that_move_A": [["N", 2.54], ["O", 2.02], ["N", 0.88]], "O_at_the_top": {"height_A": 1.15, "neighbours_A": {"Ti": [1.83, 1.84, 2.01, 2.11], "N": [2.26]}, "next_atom_beyond_those_A": 2.3, "Voronoi_volume_A3": 8.8, "Bader_charge_e": -1.26}, "top_over_its_two_ends_eV": {"r²SCAN": [1.2, 4.64]}, "top_over_the_lowest_form_eV": {"r²SCAN": 5.94}}], "lowest_route_along_[001]": {"hops_in_a_repeat": 3, "repeat_A": {"[001]": 4.23, "[2-30]": 0.0}, "highest_hop": 2, "migration_barrier_eV": {"r²SCAN": 2.4, "PBEsol": 2.26, "RPBE": 2.17}}, "lowest_route_along_[2-30]": {"hops_in_a_repeat": 7, "repeat_A": {"[001]": 2.12, "[2-30]": 7.63}, "highest_hop": 3, "migration_barrier_eV": {"r²SCAN": 5.94, "PBEsol": 5.74, "RPBE": 5.33}}}], "result": {"in the perfect crystal": {"migration_barrier_eV": {"r²SCAN": 1.3, "RPBE": 1.1}}, "along [001]": {"migration_barrier_eV": {"r²SCAN": 2.4, "PBEsol": 2.26, "RPBE": 2.17}}, "along [2-30]": {"migration_barrier_eV": {"r²SCAN": 5.94, "PBEsol": 5.74, "RPBE": 5.33}}, "segregation_energy_eV_negative_if_bound": {"r²SCAN": -5.93, "PBEsol": -5.72, "RPBE": -5.5}, "easiest_top_over_the_lowest_state_in_the_perfect_crystal_eV": {"r²SCAN": -3.54, "PBEsol": -3.46, "RPBE": -3.33}, "easiest_direction_less_the_perfect_crystal_eV": {"r²SCAN": 1.09, "RPBE": 1.07}, "with_the_segregation_energy_counted": {"about": "That difference plus the segregation energy is the change in the activation energy of the flux that this defect carries, while it's dilute and in equilibrium with the perfect crystal. A strongly bound one soon fills its sites, and then gains less. Another defect may carry more.", "easiest_direction_less_the_perfect_crystal_eV": {"r²SCAN": -4.84, "RPBE": -4.43}}, "log10_rates": {"about": "The common logarithm of (kT/h) exp(−E/kT), per second, with that migration barrier as E. The prefactor is assumed, and entropies and correlation are left out, so it may be off by a few powers of ten. It's for a defect that is already there.", "at_100_C": {"easiest direction": {"r²SCAN": -19.5, "PBEsol": -17.6, "RPBE": -16.4, "spread": 3.1}, "perfect crystal": {"r²SCAN": -4.7, "RPBE": -2.0}}, "at_400_C": {"easiest direction": {"r²SCAN": -4.8, "PBEsol": -3.8, "RPBE": -3.1, "spread": 1.7}, "perfect crystal": {"r²SCAN": 3.4, "RPBE": 4.9}}}}, "structures": {"of": "O as an interstitial, or on a site beside an interstitial N atom, at the boundary, relaxed in r²SCAN", "cell_A": [[6.3483, -7.6297, 0.0], [6.3483, 7.6297, 0.0], [0.0, 0.0, 25.5731]], "boundary_at_z_A": 12.79, "symbols": "Ti Ti Ti Ti Ti Ti Ti Ti Ti Ti Ti Ti Ti Ti Ti N N N N N N N N N N N N N N N N N N Ti Ti Ti Ti Ti Ti Ti Ti Ti Ti Ti Ti Ti Ti Ti Ti Ti Ti Ti Ti Ti Ti Ti Ti Ti Ti Ti Ti Ti Ti Ti Ti Ti Ti Ti Ti Ti Ti Ti Ti Ti Ti Ti Ti Ti Ti Ti Ti Ti Ti Ti Ti Ti Ti Ti Ti Ti Ti Ti Ti Ti Ti Ti Ti Ti Ti Ti Ti Ti Ti Ti Ti Ti Ti Ti Ti Ti Ti Ti Ti Ti Ti Ti Ti Ti Ti Ti Ti Ti Ti Ti Ti Ti Ti Ti Ti Ti Ti Ti Ti Ti Ti Ti Ti Ti Ti Ti Ti Ti Ti Ti N N N N N N N N N N N N N N N N N N N N N N N N N N N N N N N N N N N N N N N N N N N N N N N N N N N N N N N N N N N N N N N N N N N N N N N N N N N N N N N N N N N N N N N N N N N N N N N N N N N N N N N N N N N N O", "lowest_form_A": [[3.17, 1.77, 0.35], [-1.06, 4.66, 0.65], [1.06, 0.19, 1.71], [1.06, 3.33, 24.52], [1.06, 0.33, 24.52], [7.41, 1.77, 0.35], [3.17, 4.66, 0.65], [5.29, 0.19, 1.71], [5.29, 3.33, 24.52], [5.29, 0.33, 24.52], [11.64, 1.77, 0.35], [7.41, 4.66, 0.65], [9.52, 0.19, 1.71], [9.52, 3.33, 24.52], [9.52, 0.33, 24.52], [1.06, 1.81, 0.38], [1.06, 4.76, 0.58], [3.17, 0.18, 1.67], [-1.06, 6.21, 23.64], [3.17, 3.3, 24.41], [3.17, 0.32, 24.59], [5.29, 1.81, 0.38], [5.29, 4.76, 0.58], [7.41, 0.18, 1.67], [3.17, 6.21, 23.64], [7.41, 3.3, 24.41], [7.41, 0.32, 24.59], [9.52, 1.81, 0.38], [9.52, 4.76, 0.58], [11.64, 0.18, 1.67], [7.41, 6.21, 23.64], [11.64, 3.3, 24.41], [11.64, 0.32, 24.59], [1.06, 3.06, 2.0], [1.06, 5.94, 2.32], [3.18, 1.38, 3.3], [-1.06, 4.33, 3.72], [-1.06, 7.2, 4.43], [1.06, 2.52, 4.98], [1.06, 5.46, 5.53], [3.17, 0.76, 6.19], [3.17, 3.69, 6.75], [-1.06, 6.63, 7.3], [1.06, 1.96, 7.87], [1.05, 4.85, 8.54], [3.18, 0.19, 8.96], [3.17, 3.09, 9.78], [-1.06, 5.97, 10.23], [1.05, 1.26, 10.65], [1.05, 4.28, 11.79], [1.05, 7.28, 11.72], [-1.06, 5.87, 13.16], [3.18, 3.0, 13.49], [1.05, 7.46, 14.5], [1.05, 4.6, 14.83], [1.08, 1.7, 15.22], [-1.06, 6.28, 16.12], [3.18, 3.32, 16.55], [3.18, 0.44, 17.24], [1.06, 5.12, 17.79], [1.06, 2.18, 18.35], [-1.06, 6.86, 19.0], [-1.06, 3.93, 19.57], [3.18, 0.99, 20.12], [1.06, 5.66, 20.71], [1.06, 2.76, 21.34], [-1.06, 7.42, 21.78], [-1.06, 4.51, 22.59], [3.18, 1.62, 23.01], [1.06, 6.32, 23.53], [5.29, 3.06, 2.0], [5.29, 5.94, 2.33], [7.4, 1.38, 3.3], [3.17, 4.33, 3.71], [3.17, 7.2, 4.43], [5.29, 2.52, 4.98], [5.29, 5.46, 5.53], [7.4, 0.76, 6.19], [7.4, 3.69, 6.75], [3.17, 6.63, 7.29], [5.29, 1.97, 7.9], [5.29, 4.85, 8.52], [7.4, 0.19, 8.96], [7.41, 3.09, 9.78], [3.17, 5.96, 10.21], [5.29, 1.29, 10.71], [5.29, 4.3, 11.74], [5.29, 7.32, 11.73], [3.18, 5.9, 13.15], [7.4, 3.0, 13.49], [5.29, 7.52, 14.47], [5.29, 4.61, 14.82], [5.29, 1.72, 15.14], [3.18, 6.27, 16.11], [7.4, 3.32, 16.55], [7.4, 0.44, 17.24], [5.29, 5.12, 17.79], [5.29, 2.18, 18.35], [3.17, 6.87, 19.0], [3.18, 3.93, 19.56], [7.4, 0.99, 20.12], [5.29, 5.66, 20.7], [5.29, 2.76, 21.34], [3.17, 7.42, 21.78], [3.18, 4.51, 22.59], [7.4, 1.62, 23.01], [5.29, 6.32, 23.52], [9.52, 3.06, 2.0], [9.52, 5.94, 2.32], [11.64, 1.38, 3.3], [7.41, 4.33, 3.71], [7.41, 7.2, 4.42], [9.52, 2.52, 4.98], [9.52, 5.46, 5.53], [11.64, 0.76, 6.15], [11.64, 3.7, 6.73], [7.41, 6.63, 7.29], [9.52, 1.96, 7.87], [9.53, 4.85, 8.54], [11.64, 0.16, 8.91], [11.64, 3.1, 9.77], [7.41, 5.96, 10.21], [9.53, 1.26, 10.65], [9.53, 4.28, 11.79], [9.53, 7.28, 11.72], [7.4, 5.9, 13.15], [11.64, 2.92, 13.52], [9.53, 7.46, 14.5], [9.52, 4.6, 14.83], [9.5, 1.7, 15.22], [7.4, 6.27, 16.11], [11.64, 3.34, 16.6], [11.64, 0.43, 17.25], [9.52, 5.12, 17.79], [9.52, 2.18, 18.35], [7.41, 6.87, 19.0], [7.4, 3.93, 19.56], [11.64, 0.99, 20.11], [9.52, 5.66, 20.71], [9.52, 2.76, 21.34], [7.41, 7.42, 21.78], [7.41, 4.51, 22.59], [11.64, 1.62, 23.01], [9.52, 6.32, 23.53], [3.17, 3.1, 2.0], [-1.06, 5.98, 2.51], [1.06, 1.38, 3.28], [1.06, 4.3, 3.74], [1.06, 7.21, 4.4], [3.17, 2.55, 5.0], [-1.06, 5.44, 5.55], [1.06, 0.76, 6.14], [1.06, 3.71, 6.73], [1.05, 6.6, 7.29], [3.17, 1.97, 7.93], [-1.06, 4.84, 8.49], [1.06, 0.15, 9.02], [1.05, 3.14, 9.76], [1.06, 6.0, 10.24], [3.17, 1.38, 10.82], [-1.06, 4.27, 11.66], [-1.06, 7.3, 11.8], [1.06, 5.82, 13.18], [1.08, 2.92, 13.48], [-1.06, 7.48, 14.46], [-1.06, 4.56, 14.84], [3.18, 1.66, 15.33], [1.06, 6.29, 16.1], [1.06, 3.36, 16.57], [1.06, 0.44, 17.21], [-1.06, 5.1, 17.83], [3.18, 2.19, 18.37], [1.06, 6.86, 18.97], [1.06, 3.93, 19.55], [1.06, 1.02, 20.11], [-1.06, 5.65, 20.74], [3.17, 2.77, 21.3], [1.06, 7.44, 21.85], [1.06, 4.46, 22.57], [1.06, 1.61, 23.03], [7.41, 3.1, 2.0], [3.17, 5.98, 2.51], [5.29, 1.37, 3.29], [5.29, 4.3, 3.73], [5.29, 7.2, 4.38], [7.41, 2.55, 5.0], [3.17, 5.44, 5.54], [5.29, 0.77, 6.15], [5.29, 3.7, 6.72], [5.29, 6.58, 7.26], [7.4, 1.97, 7.93], [3.17, 4.84, 8.48], [5.29, 0.16, 9.04], [5.29, 3.15, 9.77], [5.29, 6.0, 10.2], [7.41, 1.38, 10.82], [3.17, 4.3, 11.64], [3.17, 7.29, 11.77], [5.29, 5.84, 13.17], [5.29, 2.89, 13.41], [3.17, 7.48, 14.47], [3.17, 4.56, 14.82], [7.4, 1.66, 15.33], [5.29, 6.28, 16.11], [5.29, 3.35, 16.55], [5.29, 0.44, 17.22], [3.18, 5.09, 17.82], [7.4, 2.19, 18.37], [5.29, 6.86, 18.97], [5.29, 3.92, 19.55], [5.29, 1.02, 20.1], [3.17, 5.65, 20.74], [7.4, 2.77, 21.3], [5.29, 7.44, 21.85], [5.29, 4.47, 22.57], [5.29, 1.61, 23.03], [11.64, 3.1, 2.0], [7.41, 5.98, 2.51], [9.52, 1.38, 3.28], [9.52, 4.3, 3.74], [9.52, 7.21, 4.4], [11.64, 2.56, 5.0], [7.41, 5.44, 5.54], [9.52, 0.76, 6.14], [9.52, 3.71, 6.73], [9.52, 6.6, 7.29], [11.64, 1.97, 7.9], [7.41, 4.84, 8.48], [9.52, 0.15, 9.02], [9.52, 3.14, 9.76], [9.52, 6.0, 10.24], [11.64, 1.31, 10.57], [7.41, 4.3, 11.64], [7.41, 7.29, 11.77], [9.52, 5.82, 13.18], [9.5, 2.92, 13.48], [7.41, 7.48, 14.47], [7.4, 4.56, 14.82], [11.64, 1.68, 15.45], [9.52, 6.29, 16.1], [9.51, 3.36, 16.57], [9.52, 0.44, 17.21], [7.4, 5.09, 17.82], [11.64, 2.19, 18.38], [9.52, 6.86, 18.97], [9.52, 3.93, 19.55], [9.52, 1.02, 20.11], [7.4, 5.65, 20.74], [11.64, 2.77, 21.3], [9.52, 7.44, 21.85], [9.52, 4.46, 22.57], [9.52, 1.6, 23.03], [-1.06, 1.11, 12.98]], "top_of_the_easiest_route_A": [[3.17, 1.77, 0.35], [-1.06, 4.66, 0.65], [1.06, 0.19, 1.71], [1.06, 3.33, 24.52], [1.06, 0.33, 24.52], [7.41, 1.77, 0.35], [3.17, 4.66, 0.65], [5.29, 0.19, 1.71], [5.29, 3.33, 24.52], [5.29, 0.33, 24.52], [11.64, 1.77, 0.35], [7.41, 4.66, 0.65], [9.52, 0.19, 1.71], [9.52, 3.33, 24.52], [9.52, 0.33, 24.52], [1.06, 1.81, 0.38], [1.06, 4.76, 0.58], [3.17, 0.18, 1.67], [-1.06, 6.21, 23.64], [3.17, 3.3, 24.41], [3.17, 0.32, 24.59], [5.29, 1.81, 0.38], [5.29, 4.76, 0.58], [7.41, 0.18, 1.67], [3.17, 6.21, 23.64], [7.41, 3.3, 24.41], [7.41, 0.32, 24.59], [9.52, 1.81, 0.38], [9.52, 4.76, 0.58], [11.64, 0.18, 1.67], [7.41, 6.21, 23.64], [11.64, 3.3, 24.41], [11.64, 0.32, 24.59], [1.05, 3.06, 2.0], [1.05, 5.94, 2.32], [3.17, 1.37, 3.3], [-1.07, 4.32, 3.71], [-1.08, 7.19, 4.42], [1.04, 2.51, 4.97], [1.04, 5.45, 5.52], [3.15, 0.76, 6.18], [3.14, 3.68, 6.75], [-1.08, 6.62, 7.31], [1.03, 1.93, 7.88], [1.03, 4.84, 8.54], [3.13, 0.18, 8.96], [3.11, 3.08, 9.82], [-1.07, 5.98, 10.21], [0.96, 1.31, 10.79], [1.0, 4.08, 11.93], [1.03, 7.26, 11.72], [-1.03, 5.86, 13.16], [3.23, 3.01, 13.57], [1.08, 7.48, 14.51], [1.1, 4.64, 14.92], [1.13, 1.69, 15.29], [-1.03, 6.3, 16.13], [3.23, 3.34, 16.58], [3.21, 0.45, 17.24], [1.09, 5.14, 17.81], [1.09, 2.2, 18.37], [-1.04, 6.87, 19.01], [-1.04, 3.94, 19.57], [3.2, 0.99, 20.12], [1.07, 5.66, 20.72], [1.07, 2.77, 21.34], [-1.05, 7.43, 21.79], [-1.05, 4.52, 22.59], [3.18, 1.62, 23.01], [1.06, 6.32, 23.53], [5.28, 3.06, 2.0], [5.28, 5.94, 2.33], [7.4, 1.37, 3.3], [3.16, 4.32, 3.72], [3.16, 7.19, 4.42], [5.27, 2.51, 4.97], [5.27, 5.45, 5.53], [7.38, 0.76, 6.18], [7.38, 3.68, 6.75], [3.13, 6.61, 7.27], [5.26, 1.96, 7.9], [5.26, 4.83, 8.53], [7.36, 0.18, 8.95], [7.38, 3.06, 9.76], [3.13, 5.95, 10.23], [5.26, 1.27, 10.7], [5.3, 4.29, 11.77], [5.27, 7.29, 11.68], [3.17, 5.88, 13.15], [7.43, 2.98, 13.5], [5.34, 7.45, 14.51], [5.34, 4.61, 14.83], [5.32, 1.71, 15.16], [3.21, 6.31, 16.12], [7.44, 3.32, 16.55], [7.44, 0.45, 17.24], [5.32, 5.13, 17.8], [5.32, 2.18, 18.35], [3.2, 6.88, 19.01], [3.2, 3.94, 19.57], [7.42, 1.0, 20.12], [5.31, 5.66, 20.72], [5.3, 2.77, 21.34], [3.19, 7.43, 21.78], [3.18, 4.52, 22.59], [7.41, 1.62, 23.01], [5.29, 6.32, 23.52], [9.52, 3.06, 2.0], [9.52, 5.94, 2.32], [11.63, 1.37, 3.3], [7.39, 4.33, 3.71], [7.39, 7.19, 4.43], [9.5, 2.51, 4.97], [9.5, 5.45, 5.53], [11.62, 0.75, 6.16], [11.62, 3.69, 6.73], [7.38, 6.6, 7.26], [9.49, 1.95, 7.86], [9.49, 4.84, 8.53], [11.61, 0.14, 8.89], [11.59, 3.08, 9.71], [7.39, 5.95, 10.19], [9.48, 1.25, 10.64], [9.52, 4.28, 11.78], [9.5, 7.26, 11.71], [7.4, 5.89, 13.16], [11.7, 2.9, 13.57], [9.56, 7.46, 14.5], [9.55, 4.6, 14.83], [9.56, 1.7, 15.15], [7.44, 6.27, 16.1], [11.66, 3.34, 16.57], [11.67, 0.47, 17.23], [9.55, 5.13, 17.8], [9.54, 2.18, 18.35], [7.43, 6.88, 19.0], [7.43, 3.95, 19.57], [11.66, 0.99, 20.12], [9.54, 5.66, 20.72], [9.54, 2.77, 21.34], [7.42, 7.43, 21.78], [7.41, 4.51, 22.59], [11.64, 1.62, 23.01], [9.52, 6.32, 23.52], [3.17, 3.1, 2.0], [-1.06, 5.98, 2.51], [1.05, 1.37, 3.28], [1.04, 4.3, 3.73], [1.04, 7.2, 4.39], [3.16, 2.55, 5.0], [-1.08, 5.44, 5.54], [1.04, 0.76, 6.14], [1.03, 3.69, 6.73], [1.03, 6.59, 7.28], [3.14, 1.96, 7.94], [-1.09, 4.84, 8.48], [1.02, 0.14, 9.02], [1.01, 3.13, 9.75], [1.03, 6.0, 10.21], [3.13, 1.36, 10.82], [-1.08, 4.33, 11.6], [-1.08, 7.29, 11.8], [1.07, 5.79, 13.18], [1.24, 3.05, 13.78], [-1.03, 7.47, 14.46], [-1.03, 4.57, 14.85], [3.23, 1.66, 15.37], [1.09, 6.32, 16.12], [1.1, 3.37, 16.62], [1.09, 0.44, 17.21], [-1.03, 5.1, 17.83], [3.2, 2.2, 18.38], [1.08, 6.88, 18.98], [1.08, 3.93, 19.56], [1.08, 1.03, 20.11], [-1.04, 5.65, 20.74], [3.19, 2.78, 21.3], [1.07, 7.45, 21.86], [1.06, 4.47, 22.58], [1.06, 1.61, 23.04], [7.4, 3.1, 2.0], [3.17, 5.98, 2.5], [5.28, 1.37, 3.28], [5.28, 4.29, 3.73], [5.27, 7.19, 4.38], [7.39, 2.55, 5.0], [3.15, 5.42, 5.53], [5.26, 0.76, 6.15], [5.26, 3.69, 6.72], [5.26, 6.56, 7.26], [7.37, 1.97, 7.92], [3.14, 4.83, 8.49], [5.25, 0.16, 9.04], [5.25, 3.13, 9.78], [5.26, 5.98, 10.23], [7.37, 1.36, 10.8], [3.14, 4.27, 11.67], [3.16, 7.3, 11.79], [5.3, 5.84, 13.17], [5.32, 2.89, 13.44], [3.21, 7.48, 14.46], [3.23, 4.59, 14.87], [7.44, 1.67, 15.33], [5.32, 6.3, 16.1], [5.33, 3.36, 16.57], [5.32, 0.45, 17.22], [3.21, 5.11, 17.83], [7.43, 2.2, 18.37], [5.32, 6.87, 18.97], [5.31, 3.93, 19.55], [5.31, 1.03, 20.11], [3.19, 5.65, 20.75], [7.42, 2.78, 21.3], [5.3, 7.45, 21.85], [5.3, 4.47, 22.57], [5.3, 1.61, 23.04], [11.63, 3.1, 2.0], [7.4, 5.98, 2.5], [9.51, 1.37, 3.28], [9.51, 4.3, 3.73], [9.51, 7.2, 4.39], [11.62, 2.55, 5.0], [7.39, 5.42, 5.52], [9.5, 0.75, 6.13], [9.5, 3.7, 6.72], [9.5, 6.59, 7.28], [11.61, 1.96, 7.89], [7.38, 4.83, 8.48], [9.47, 0.13, 9.0], [9.49, 3.13, 9.75], [9.51, 5.99, 10.23], [11.48, 1.25, 10.52], [7.41, 4.29, 11.64], [7.4, 7.22, 11.74], [9.53, 5.82, 13.18], [9.57, 2.89, 13.44], [7.44, 7.49, 14.45], [7.44, 4.55, 14.82], [11.68, 1.67, 15.34], [9.55, 6.29, 16.1], [9.55, 3.35, 16.57], [9.55, 0.45, 17.22], [7.43, 5.1, 17.82], [11.66, 2.2, 18.38], [9.54, 6.87, 18.97], [9.54, 3.93, 19.55], [9.54, 1.03, 20.11], [7.42, 5.66, 20.74], [11.65, 2.78, 21.3], [9.53, 7.45, 21.85], [9.53, 4.47, 22.57], [9.53, 1.61, 23.04], [0.02, 1.94, 12.3]]}, "run_times": ["search for forms and paths on the learned potential PET-MAD, 2 runs (129 to 253 atoms): 39 to 19,046 s each on 16 vCPUs (AMD EPYC).", "r²SCAN relaxations of forms, paths and saddles in the DFT code, 18 runs (129 to 253 atoms): 9 to 134 s each on one H100.", "force constants on the learned potential PET-MAD, from which DFT's optimiser starts, 10 runs (129 to 253 atoms): 26 to 352 s each on 8 vCPUs (AMD EPYC, Intel Xeon).", "search for forms and paths on the learned potential PET-MAD, 25 runs (129 to 253 atoms): 2 to 4,631 s each on 8 vCPUs (AMD EPYC, Intel Xeon).", "r²SCAN single point, with a search for lower electronic states, in the DFT code, 12 runs (129 to 253 atoms): 31 to 206 s each on one H100.", "PBEsol stresses of the perfect crystal, for its lattice, in the DFT code (2 atoms): 5 s on 16 vCPUs (AMD EPYC).", "PBEsol single point, with a search for lower electronic states, in the DFT code, 7 runs (129 to 253 atoms): 20 to 47 s each on one H100.", "RPBE stresses of the perfect crystal, for its lattice, in the DFT code (2 atoms): 5 s on 16 vCPUs (AMD EPYC).", "RPBE single point, with a search for lower electronic states, in the DFT code, 7 runs (129 to 253 atoms): 21 to 47 s each on one H100.", "r²SCAN relaxations of forms, paths and saddles in the DFT code, 22 runs (129 atoms): 219 to 8,029 s each on 8 vCPUs (AMD EPYC 9755, Intel Xeon).", "r²SCAN single point, with a search for lower electronic states, in the DFT code (128 atoms): 276 s on 16 vCPUs (AMD EPYC).", "PBEsol single point, with a search for lower electronic states, in the DFT code (128 atoms): 163 s on 16 vCPUs (AMD EPYC).", "RPBE single point, with a search for lower electronic states, in the DFT code (128 atoms): 169 s on 16 vCPUs (AMD EPYC)."]}